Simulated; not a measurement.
{"formula": "ZnS", "space_group": "P6_3mc", "property": "electric field gradients and quadrupole couplings", "method": {"name": "r²SCAN", "program": "dft", "known_error": "In our tests on 74 crystals, 83 quadrupole couplings of various elements lay typically 10% from the measured ones, and within 25% four times in five, though small ones can be far off."}, "notes": ["The gradients are for atoms at rest. Vzz is the tensor's principal value of largest size. A coupling is the size of eQVzz/h, for the isotope's tabulated quadrupole moment Q (Stone, IAEA, INDC(NDS)-0833, 2021). A site's number counts its element's sites in the structure's order.", "The remaining notes are on the crystal's structure and ground state.", "The gap in r²SCAN is typically 20 to 30% too narrow, by our tests."], "values": {"sites": {"Zn1": {"Vzz_1e21_V_per_m2": 0.019, "asymmetry": 0.0, "Vzz_axis": "along c (towards a neighbouring S)", "isotope": "67Zn", "quadrupole_coupling_size_MHz": 0.056, "highest_NQR_line_MHz": 0.017}, "Zn2": {"Vzz_1e21_V_per_m2": 0.033, "asymmetry": 0.0, "Vzz_axis": "along c (towards a neighbouring S)", "isotope": "67Zn", "quadrupole_coupling_size_MHz": 0.098, "highest_NQR_line_MHz": 0.03}, "Zn3": {"Vzz_1e21_V_per_m2": 0.0}, "Zn4": {"Vzz_1e21_V_per_m2": -0.083, "asymmetry": 0.0, "Vzz_axis": "along c (towards a neighbouring S)", "isotope": "67Zn", "quadrupole_coupling_size_MHz": 0.246, "highest_NQR_line_MHz": 0.074}, "Zn5": {"Vzz_1e21_V_per_m2": 0.0}, "Zn6": {"Vzz_1e21_V_per_m2": 0.0}, "Zn7": {"Vzz_1e21_V_per_m2": 0.0}, "Zn8": {"Vzz_1e21_V_per_m2": 0.0}, "S1": {"Vzz_1e21_V_per_m2": 0.075, "asymmetry": 0.0, "isotope": "33S", "quadrupole_coupling_size_MHz": 0.126, "highest_NQR_line_MHz": 0.063}, "S2": {"Vzz_1e21_V_per_m2": 0.009, "asymmetry": 0.0, "isotope": "33S", "quadrupole_coupling_size_MHz": 0.016, "highest_NQR_line_MHz": 0.008}, "S3": {"Vzz_1e21_V_per_m2": 0.0}, "S4": {"Vzz_1e21_V_per_m2": 0.198, "asymmetry": 0.0, "isotope": "33S", "quadrupole_coupling_size_MHz": 0.333, "highest_NQR_line_MHz": 0.166}, "S5": {"Vzz_1e21_V_per_m2": 0.0}, "S6": {"Vzz_1e21_V_per_m2": 0.0}, "S7": {"Vzz_1e21_V_per_m2": 0.0}, "S8": {"Vzz_1e21_V_per_m2": 0.0}}}, "structure": {"cell": {"a": 3.811, "c": 49.799}, "sites": [["Zn", "2a", 0, 0, 0], ["Zn", "2a", 0, 0, 0.1252], ["Zn", "2a", 0, 0, 0.3126], ["Zn", "2b", "1/3", "2/3", 0.0626], ["Zn", "2b", "1/3", "2/3", 0.2501], ["Zn", "2b", "1/3", "2/3", 0.4375], ["Zn", "2b", "1/3", "2/3", 0.6876], ["Zn", "2b", "1/3", "2/3", 0.875], ["S", "2a", 0, 0, 0.0469], ["S", "2a", 0, 0, 0.172], ["S", "2a", 0, 0, 0.3594], ["S", "2b", "1/3", "2/3", 0.1095], ["S", "2b", "1/3", "2/3", 0.297], ["S", "2b", "1/3", "2/3", 0.4844], ["S", "2b", "1/3", "2/3", 0.7345], ["S", "2b", "1/3", "2/3", 0.9219]], "relaxed_in": "r²SCAN", "starting_structure": "a measured one from the Crystallography Open Database"}, "ground_state": {"method": "r²SCAN", "program": "dft", "energy_above_hull_meV_per_atom": 0, "magnetic_order": "none"}, "notes_on_the_results": {"notes": ["At Zn3, Zn5, Zn6, Zn7, Zn8, S3, S5, S6, S7 and S8, Vzz is under 0.005 in size, and is counted as zero."]}, "run_times": {"this_property": ["r²SCAN single point with electric field gradients (32 atoms, 100 k-points): 15 s on 16 vCPUs (AMD EPYC)."]}}